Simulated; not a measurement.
{"formula": "CdFe2I8", "space_group": "C2/m", "property": "magnetic ground state among collinear orders", "method": {"name": "r²SCAN+U+rVV10 (U = 2.5 eV on Fe)", "program": "dft", "known_error": "On oxides and halides with a U in our tests, it told rightly whether a magnet has a net moment or is an antiferromagnet in 158 of 184, missed measured ordered moments by 0.3 μB on average, and gave an order to 10 of 11 that really have none. Its competing phases and elements may have used any of our builds. Put on one zero, their energies agreed within 0.13 meV per atom in nine of ten, but about one magnetic run in fifty ended in another state."}, "notes": ["The moments are spins alone, and a site's is that within a sphere whose radius is about 0.4 of its atom's shortest bond.", "A label such as I1 counts that element's sites, in the structure's order.", "The values with spin–orbit coupling rest on a further run, with no atom moved and the spins started along c. All the others leave it out.", "In our tests on five chlorides and bromides, the gap in r²SCAN with a U was up to 1.5 eV too narrow.", "With spin–orbit coupling a gap in r²SCAN+U+rVV10 is usually too narrow, so it needn't be nearer the real one than the gap without."], "caution": "Some of these results are doubtful; see the notes after them.", "values": {"magnetic_order": "antiferromagnetic", "kind_of_order_is_decided_in_this_method": true, "net_moment_μB_per_formula_unit": 0.0, "site_moments_μB": {"Fe": [3.8, -3.8], "I1": [0.11, -0.11], "I2": [0.15, -0.15], "I3": [0.11, -0.11]}, "with_spin_orbit": {"sizes_of_spin_moments_μB": {"Fe": 3.78}}, "without_it_on_the_same_k_points": {"sizes_of_spin_moments_μB": {"Fe": 3.8}}, "list_of_orders": [{"order": "the ground state's order (spins opposed in all of the Fe–Fe pairs at 5.14 Å, none at 5.29 Å and none at 6.90 Å)", "energy_meV_per_magnetic_atom": -26}, {"order": "spins opposed in none of the Fe–Fe pairs at 5.14 Å, all at 5.29 Å and all at 6.90 Å", "energy_meV_per_magnetic_atom": -22}, {"order": "spins opposed in all of the Fe–Fe pairs at 5.14 Å, all at 5.29 Å and none at 6.90 Å", "energy_meV_per_magnetic_atom": -22}, {"order": "spins opposed in half of the Fe–Fe pairs at 5.14 Å, all at 5.29 Å and none at 6.90 Å", "energy_meV_per_magnetic_atom": -21}, {"order": "parallel spins", "energy_meV_per_magnetic_atom": 0}]}, "structure": {"cell": {"a": 14.621, "b": 8.515, "c": 6.887, "beta": 92.54}, "sites": [["Cd", "2a", 0, 0, 0], ["Fe", "4i", 0.174, 0, 0.6248], ["I", "4i", 0.1751, 0, 0.2517], ["I", "4i", 0.3383, 0, 0.7445], ["I", "8j", 0.0857, 0.2409, 0.7527]], "relaxed_in": "r²SCAN+U+rVV10 (U = 2.5 eV on Fe)", "starting_structure": "a guess, made by putting other elements into another crystal's structure, and relaxing or resizing it with learned potentials"}, "ground_state": {"method": "r²SCAN+U+rVV10", "program": "dft", "energy_above_hull_meV_per_atom": 84}, "notes_on_the_results": {"notes": ["By their coarse meshes of k-points, the list's energies can be several meV off.", "The crystal's relaxation moved far from the starting structure.", "Spins are opposed in all of the Fe–Fe pairs at 5.13 Å and in none at 5.30 Å. The spins form alternating (010) layers, 4.3 Å apart.", "This is the lowest state found from 18 collinear starts. The list's distances and energies, per Fe, are from rougher runs with fewer k-points, on the structure relaxed from parallel spins. With the two compared states relaxed and with the full k-points, this state lies 27 meV per Fe below parallel spins. The list leaves out further states, from −17.5 up.", "The ground state's band edges weren't searched for again with spin–orbit coupling, so its gap with that may be too wide."]}}